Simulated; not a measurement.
{"formula": "MnS", "space_group": "F-43m", "property": "relaxed structure and ground state", "method": {"name": "optB88-vdW", "program": "VASP 6.6.1", "in_general": "The crystal is relaxed with density functional theory in VASP, a plane-wave PAW code, using optB88-vdW, a nonlocal van der Waals functional, with spin. DFT starts from a learned potential's guess (PET-MAD or PET-OMat) where that lies near the starting structure, and from the starting structure too where the guess goes far. A few collinear magnetic orders are tried wherever a moment survives, and the relaxation keeps the starting symmetry unless such an order lowers it. All this is at 0 K, for perfectly ordered crystals, without zero-point energy, spin–orbit coupling or a Hubbard U. VASP gives the energies, forces and stresses, and our own optimiser moves the atoms and the cell, with the stress corrected for the finite cutoff.", "caveats": ["This functional's exchange is a GGA's, which makes a magnetic insulator's gap far too narrow, or closes it. In our test rev-vdW-DF2 gave NiCl₂ 1.0 eV, where HSE06 gave 4.2."]}, "notes": ["This functional's exchange is a GGA's, which makes a magnetic insulator's gap far too narrow, or closes it. In our test rev-vdW-DF2 gave NiCl₂ 1.0 eV, where HSE06 gave 4.2."], "values": {"volume_Å3_per_atom": 20.4, "density_g_per_cm3": 3.54, "formation_energy_eV_per_atom": -0.717, "band_gap_eV": 1.03, "least_direct_gap_eV": 1.26, "magnetic_order": "antiferromagnetic", "net_spin_moment_μB_per_formula_unit": 0.0, "largest_atomic_spin_moment_μB": 3.81}, "structure": {"cell": {"a": 5.464}, "sites": [["Mn", "4a", 0, 0, 0], ["S", "4c", 0.25, 0.25, 0.25]], "relaxed_in": "optB88-vdW", "starting_structure": "a measured one from the Crystallography Open Database", "before_relaxation": {"space_group": "F-43m", "cell": {"a": 5.6}, "sites": [["Mn", "4a", 0, 0, 0], ["S", "4c", 0.25, 0.25, 0.25]]}}, "measured": ["Measured at an unlisted temperature: a = 5.600 Å (Wyckoff, Crystal Structures, volume 1, 1963; COD 9008854). The relaxed volume is 7.1% smaller."], "notes_on_the_results": {"notes": ["Relaxed MnS: space group F-43m, 2 atoms in the primitive cell, 20.40 Å³ per atom, 3.54 g/cm³", "Neighbours: Mn has 4 S at 2.37 Å [MnS₄ tetrahedron]. S has 4 Mn at 2.37 Å. The shortest Mn–Mn distance is 3.86 Å.", "Formation energy: −0.717 eV per atom, from antiferromagnetic γ-Mn (space group I4/mmm, not its usual form) and orthorhombic S₈ (space group Fddd).", "Magnetism: antiferromagnetic, with no net moment. Spins are opposed in 2/3 of the Mn–Mn pairs at 3.86 Å and in 1/3 at 5.46 Å. The moments within atomic spheres, whose radii are about 0.4 of each atom's shortest bond and so grow with it, are Mn ±3.81 μB.", "This is the lowest state found from five collinear starts. On the structure relaxed from parallel spins, rougher runs with fewer k-points give the states these energies in meV per Mn, by the share of Mn–Mn pairs that are opposed: this order (2/3 at 3.98 Å and 1/3 at 5.63 Å), −288; 2/3 at 3.98 Å and none at 5.63 Å, −282; 7/12 at 3.98 Å and half at 5.63 Å, −257; half at 3.98 Å and all at 5.63 Å, −220; parallel, 0. With each relaxed and with the full k-points, this state lies 344 meV per Mn below parallel spins. In the list, the state at 0 is a metal.", "This order strains the crystal by up to 0.8%, which is averaged out in the structure above.", "Band gap (optB88-vdW): 1.03 eV, indirect. The least direct gap is 1.26 eV. That is in the zone of the magnetic cell, which is 4 times as large as the crystal's primitive cell and folds its bands."]}, "run_times": {"this_calculation": ["VASP, optB88-vdW single point, 10 runs (spin-polarised): from 16 s (2 atoms, 5×5×5 k-mesh, light settings) to 3.2 min (8 atoms, 256 k-points, light settings) on 16 vCPUs, summing to 12 min.", "The learned potential PET-OMat, finite-difference Hessian to precondition DFT's relaxation, 5 runs: from 9 s (2 atoms) to 10 s (4 atoms) on 4 vCPUs (AMD EPYC), summing to 48 s.", "VASP, optB88-vdW relaxation, 5 runs (spin-polarised): from 90 s (4 atoms, 64 k-points, 4 steps) to 2.1 min (8 atoms, 32 k-points, 3 steps) on 16 vCPUs, summing to 9.0 min.", "VASP, optB88-vdW single point with band energies (8 atoms, 128 k-points, bands at 82 k-points, spin-polarised): 3.1 min on 16 vCPUs (AMD EPYC).", "Together these used 6.5 vCPU-hours."]}}